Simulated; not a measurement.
{"formula": "La7OsCl12", "space_group": "R-3", "property": "band gap", "method": {"name": "HSE06, without phonons or spin–orbit coupling", "program": "dft", "known_error": "We have no test on such magnets, and in our tests on 44 magnetic insulators of 3d metals HSE06 missed the measured gap by 0.7 eV on average."}, "notes": ["Whether the gap is direct is judged in the zone of the magnetic cell, which is twice as large as the crystal's primitive cell and folds its bands.", "In our tests on eight semiconductors of Ru or Ir, HSE06's gaps were 0.3 eV wider than measured on average, and r²SCAN's were the nearer in six.", "HSE06 with spin–orbit coupling isn't set up here for magnets.", "Spin–orbit coupling, which is left out, may change this gap.", "The remaining notes are on the crystal's structure and ground state.", "The ground state's band edges weren't searched for again with spin–orbit coupling, so its gap with that may be too wide. The ground state's two gaps alone don't show whether spin–orbit coupling has inverted the bands.", "r²SCAN+rVV10 can choose the wrong magnetic order, or give one to a crystal that really has none."], "caution": "The crystal's structure or ground state is in some doubt; see the notes after the results.", "structure": {"cell": {"a": 14.954, "c": 9.96}, "sites": [["La", "3a", 0, 0, 0], ["La", "18f", 0.0333, 0.1662, 0.3351], ["Os", "3b", 0, 0, 0.5], ["Cl", "18f", 0.0266, 0.5727, 0.1625], ["Cl", "18f", 0.0392, 0.1797, 0.8479]], "relaxed_in": "r²SCAN+rVV10", "starting_structure": "a calculated one from the Alexandria database"}, "values": {"band_gap_eV": 0.31, "gap_type": "direct", "least_direct_gap_eV": 0.31, "band_gap_with_spin_orbit_eV": null, "sizes_of_the_largest_moments_within_atomic_spheres_μB": {"La": 0.19}}, "ground_state": {"method": "r²SCAN+rVV10", "program": "dft", "energy_above_hull_meV_per_atom": 82, "band_gap_eV": 0.08, "band_gap_with_spin_orbit_eV": 0.08, "magnetic_order": "antiferromagnetic", "kind_of_order_is_decided_in_this_method": false}, "notes_on_the_results": {"notes": ["The remaining notes are on the crystal's structure and ground state.", "The magnetic order is undecided, since the lowest states are too close to rank with confidence.", "In its magnetic order, a distortion shifts atoms by up to 0.01 Å, which is averaged out in the structure that is given."]}, "run_times": {"this_property": ["HSE06 single point with band energies, 2 runs (40 atoms, 4 k-points, spin-polarised): 3.4 min (bands at 8 k-points) and 3.8 min (bands at 6 k-points) on 32 vCPUs (Intel Xeon).", "PBEsol+U single point (40 atoms, 4 k-points, spin-polarised): 97 s on 4 vCPUs (Intel Xeon).", "HSE06 single point (40 atoms, 4 k-points, spin-polarised): 2.5 min on 32 vCPUs (Intel Xeon).", "Together these used 5.2 vCPU-hours."]}}